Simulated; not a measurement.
{"formula": "YPd2B2C", "space_group": "I4/mmm", "property": "surface energy and work function", "of": {"face": "(1 0 1)", "termination": "half a plane of Y, with Pd at 0.89 Å beneath it as cut"}, "method": {"name": "r²SCAN on a slab", "program": "dft", "known_error": "In our r²SCAN tests, work functions were 0.2 eV too low on average and up to 0.7 (37 faces of 16 crystals), and five elements' mean surface energies within 21% of measurement; compounds' are untested."}, "notes": ["The surface stress is rough: in our test on one face of a metal, it went from 0.8 to 1.9 N/m with the mesh and the thickness.", "The cut leaves half of one plane on each side, and a face that ends in a whole plane can have very different values.", "The slab is bare and stoichiometric. A learned potential (PET-OMat) chose its cut and starting positions, from which r²SCAN relaxed it. A reconstruction may have been missed, and no other thickness was tried."], "values": {"surface_energy_J_per_m2": 1.64, "work_function_eV": 2.84, "tensile_surface_stress_averaged_over_directions_N_per_m": 1.5, "outer_atoms_move_out_from_slab_middle_A": {"Y": -0.42}}, "structure": {"cell": {"a": 3.751, "c": 10.798}, "sites": [["Y", "2a", 0, 0, 0], ["Pd", "4d", 0, 0.5, 0.25], ["B", "4e", 0, 0, 0.3638], ["C", "2b", 0, 0, 0.5]], "relaxed_in": "r²SCAN", "starting_structure": "a calculated one from the Materials Cloud three-dimensional crystals database, as copied in the data set Massive Atomic Diversity", "slab": {"atoms": 48, "thickness_A": 14.2, "surface_cell": {"a": 6.02, "b": 7.5, "gamma": 71.8}}}, "ground_state": {"method": "r²SCAN", "program": "dft", "energy_above_hull_meV_per_atom": 64, "magnetic_order": "none"}, "notes_on_the_results": {"notes": ["The cut breaks 18.7 Y–B (3.03 Å), 18.7 Y–Pd (3.29 Å), 9.3 Pd–B (2.24 Å), 9.3 Pd–Pd (2.65 Å) and 9.3 Y–C (2.65 Å) bonds per nm², for the two new faces together.", "Another cut of this face gives 1.83 J/m², as the mean of its two sides."]}, "run_times": {"this_property": ["The learned potential PET-OMat, first guess at the structure, which DFT may not use (6 atoms): 9 s on 4 vCPUs (Intel Xeon).", "The learned potential PET-OMat, screening and relaxations of candidate slabs, 3 runs (at most 112 atoms): from 34 s (1 face) to 3.8 min (13 faces) on 16 vCPUs (Intel Xeon), summing to 5.1 min.", "r²SCAN relaxation in a fixed cell, 5 runs (cell with vacuum): from 17 s (18 atoms, 100 k-points, 4 steps) to 74 s (48 atoms, 30 k-points, 6 steps) on 16 vCPUs (AMD EPYC), summing to 3.1 min.", "r²SCAN single point, 6 runs: from 16 s (18 atoms, 225 k-points, cell with vacuum) to 72 s (48 atoms, 72 k-points, cell with vacuum) on 16 vCPUs (AMD EPYC), summing to 3.9 min.", "r²SCAN single point, 3 runs (6 atoms): from 50 s (2,925 k-points) to 86 s (2,772 k-points) on 4 vCPUs (AMD EPYC), summing to 3.5 min.", "Together these used 3.5 vCPU-hours.", "These runs were for 5 cuts of its faces together."]}}